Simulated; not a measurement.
{"formula": "Mn2PtSe6", "space_group": "C2/m", "property": "band gap and magnetic moments under pressure", "method": {"name": "r²SCAN+rVV10, from cells of slightly less and more volume with the shape and atoms relaxed, at 0 K", "program": "dft", "known_error": "In our tests of r²SCAN on nine mostly stiff crystals without moments, the gap's dE/d ln V was on average 1.0 eV from the measured one and its dE/dP 7 meV per GPa, though a soft crystal's error per GPa can be many times that, and those tests say nothing of a magnet's slopes."}, "notes": ["Its molecules, chains or layers are only weakly bound to one another, so the modulus, and any slope per GPa, is rough.", "The remaining notes are on the crystal's structure and ground state.", "The ground state's band edges weren't searched for again with spin–orbit coupling, so its gap with that may be too wide. The ground state's two gaps alone don't show whether spin–orbit coupling has inverted the bands.", "r²SCAN+rVV10 can choose the wrong magnetic order, or give one to a crystal that really has none."], "caution": "Some of these results are doubtful; see the notes after them.", "structure": {"cell": {"a": 15.77, "b": 3.601, "c": 7.211, "beta": 104.14}, "sites": [["Mn", "4i", 0.3316, 0, 0.6649], ["Pt", "2a", 0, 0, 0], ["Se", "4i", 0.1641, 0, 0.0948], ["Se", "4i", 0.1696, 0, 0.5735], ["Se", "4i", 0.4939, 0, 0.7567]], "relaxed_in": "r²SCAN+rVV10", "starting_structure": "a calculated one from the Alexandria database"}, "values": {"gap_slope_with_pressure_meV_per_GPa": -179, "gap_slope_with_log_volume_eV": 5.24, "least_direct_gap_slope_with_log_volume_eV": 4.64, "log_moment_slope_with_log_volume": 0.33, "hydrostatic_bulk_modulus_GPa": 29.2}, "ground_state": {"method": "r²SCAN+rVV10", "program": "dft", "energy_above_hull_meV_per_atom": 21, "band_gap_eV": 0.19, "band_gap_with_spin_orbit_eV": 0.09, "magnetic_order": "antiferromagnetic"}, "notes_on_the_results": {"notes": ["With 1% less and more volume (steps of 0.01 in ln V), and the shape and atoms relaxed, in the same magnetic order, the pressure changes by +0.31 and −0.27 GPa, which is a bulk modulus of 29.2 GPa. Each 1% of volume changes a by 0.47%, b by 0.12% and c by 0.56%, and the angles too.", "The r²SCAN+rVV10 gap changes by −53 meV when squeezed and by +52 meV when stretched, so dE/d ln V is 5.24 eV and dE/dP is −179.3 meV per GPa.", "The least direct gap changes by −47 meV when squeezed and by +46 meV when stretched, so its dE/d ln V is 4.64 eV and its dE/dP is −159.0 meV per GPa.", "The integral of the spin density's size, which is 0.90 μB per atom, changes by −0.33% when squeezed and by +0.33% when stretched, so d ln m/d ln V is 0.33.", "Spin–orbit coupling more than halves the gap in r²SCAN+rVV10, so these values, which leave it out, may be far off.", "The remaining notes are on the crystal's structure and ground state.", "Calculated moments can open a gap as narrow as this crystal's in one that is really a metal, as r²SCAN's do in TaSe₂, though a real gap may also be wider."]}, "run_times": {"this_property": ["r²SCAN+rVV10 relaxation in a fixed cell, 7 runs (18 atoms, 96 k-points, spin-polarised): from 29 s (1 step) to 83 s (4 steps) on 16 vCPUs (AMD EPYC), summing to 6.9 min.", "r²SCAN+rVV10 single point with band energies, 3 runs (18 atoms, 96 k-points, bands at 115 k-points, spin-polarised): 52 to 62 s each on 16 vCPUs (AMD EPYC), summing to 2.9 min.", "Together these used 2.6 vCPU-hours."]}}